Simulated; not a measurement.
{"formula": "VRh5Ir6", "space_group": "Immm", "property": "orbital make-up of the electronic states", "method": {"name": "r²SCAN, with Löwdin's projections of the states", "program": "our DFT code", "known_error": "In our tests on 61 crystals, our DFT code and VASP agreed within 0.05 eV on a centre and 1 point on a share nine times in ten, but another choice of orbitals often changes a share by 10 to 60% of itself, and typically moves a centre by 0.1 eV, or by 0.3 for an early metal's d and 0.7 for a metal's p."}, "notes": ["Our DFT code projects the states on free atoms' orbitals, made orthogonal by Löwdin's method, and our own script averages over energy, so counts and shares are approximate.", "A shell's centre is the mean energy of the middle 80% of its filled states, over all its element's atoms, and its marks are the means around their 10% and 90% points. Its count includes its share of the bonds, so a formally empty shell has one too.", "Energies are from the Fermi level, and states are counted down to −12 eV, or −17 for V 3d. A shell may have gaps between its marks, so its centre is a mean and needn't be a level. Weight in a distant band can pull a mark far out, and the centre too.", "Densities of states are of both spins, and are converged to about 5%, except beside narrow peaks and in dips. Those at the Fermi level are averaged over about 0.1 eV, so beside a steep edge they take in its tail.", "The rest of the states lies in shells that aren't named, such as most elements' outer s, or in no orbital, as between the atoms. Most metals' empty p shells aren't projected on, so their neighbours' counts and shares take in part of that weight.", "These states are calculated without spin–orbit coupling, which would split Ir 5d."], "values": {"filled_shells": {"V 3d": {"electrons_per_atom": 3.8, "centre_eV": -2.49, "lower_mark_eV": -5.7, "upper_mark_eV": -0.4}, "Rh 4d": {"electrons_per_atom": 8.2, "centre_eV": -3.32, "lower_mark_eV": -6.1, "upper_mark_eV": -0.8}, "Ir 5d": {"electrons_per_atom": 7.8, "centre_eV": -3.65, "lower_mark_eV": -6.2, "upper_mark_eV": -0.9}}, "states_at_the_fermi_level_per_eV_per_atom": 0.96, "mean_states_per_eV_per_atom_in_ranges_from_the_fermi_level": {"−1.5 to 0 eV": 1.07, "−0.3 to 0 eV": 0.95, "0 to 0.3 eV": 1.0, "0 to 1.5 eV": 1.01}, "shares_at_the_fermi_level_percent": {"Ir 5d": 44, "Rh 4d": 42, "V 3d": 8, "the rest": 6}, "states_at_the_fermi_level_per_eV_per_atom_of_its_element": {"V 3d": 0.88, "Rh 4d": 0.97, "Ir 5d": 0.85}}, "structure": {"cell": {"a": 3.815, "b": 7.634, "c": 11.429}, "sites": [["V", "2a", 0, 0, 0], ["Rh", "2d", 0.5, 0, 0.5], ["Rh", "4i", 0, 0, 0.336], ["Rh", "4j", 0.5, 0, 0.1624], ["Ir", "4h", 0, 0.2554, 0.5], ["Ir", "8l", 0, 0.2471, 0.1655]], "relaxed_in": "r²SCAN", "starting_structure": "a calculated one from the Alexandria database"}, "ground_state": {"method": "r²SCAN", "program": "our DFT code", "energy_above_hull_meV_per_atom": 32, "magnetic_order": "none"}, "notes_on_the_results": {"notes": ["Within 1.5 eV of the Fermi level the density of states, per eV and atom and averaged over about 0.1 eV, is highest (1.32) at the lower end of that range. Within 1.5 eV of the Fermi level it is lowest (0.86) at +1.15 eV."]}, "run_times": {"this_property": ["Our DFT code, r²SCAN single point with density of states (12 atoms, 10×10×10 k-mesh, 19×19×19 k-mesh for the density of states): 99 s on 16 vCPUs (AMD EPYC)."]}}